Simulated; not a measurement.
{"formula": "NiV4S8", "space_group": "C2/m", "property": "surface energy and band edges", "of": {"face": "(0 0 1)", "terminations": ["2 S, with V at 0.75 Å beneath it as cut", "S, with S at 0.12 Å and 2 V at 1.06 Å beneath it as cut"]}, "method": {"name": "r²SCAN on a slab", "program": "dft", "known_error": "We haven't tested such a face's values against measurement."}, "notes": ["Those differ slightly, which adds to the error of any difference between the runs, and can by itself fail a check.", "The slab was started in the crystal's magnetic order, and no other was tried at the face.", "The surface stress is rough: in our test on one face of a metal, it went from 0.8 to 1.9 N/m with the mesh and the thickness.", "The moments are sizes, for each element's outermost atoms, however deep those lie. Each is within a sphere whose radius is about 0.4 of its atom's shortest bond, so a change in that bond at the face changes the value by that alone.", "The cut breaks 10.5 V–S (2.30 to 2.43 Å), 5.3 V–V (3.06 Å) and 2.6 Ni–S (2.45 Å) bonds per nm², for the two new faces together.", "The slab's two sides differ, so its energy and stress are their means, and any pair of numbers is in the order of the terminations.", "The slab's atoms weren't shaken in DFT, so any distortion that orders the orbitals at the face may have been missed. In our tests with a U on six faces whose ions have a choice of orbitals, shaking lowered two surface energies, by 12 and 23%.", "The slab is bare and stoichiometric. A learned potential (PET-OMat) chose its cut and starting positions, from which r²SCAN relaxed it, with its middle held. A reconstruction may have been missed.", "The remaining notes are on the crystal's structure and ground state.", "r²SCAN's large moments can open a gap in a chalcogenide or pnictide of Fe, Co or Ni that is really a metal, as FeSe is, though a real gap may also be over twice as wide.", "r²SCAN can choose the wrong magnetic order, or give one to a crystal that really has none."], "caution": "Some of these results are doubtful; see the notes after them.", "values": {"mean_surface_energy_J_per_m2": 0.58, "ionisation_energy_eV": null, "electron_affinity_eV": null, "mean_tensile_surface_stress_averaged_over_directions_N_per_m": 1.1, "outer_atoms_move_out_from_slab_middle_A": [{"S": 0.03}, {"S": 0.09}], "moment_within_spheres_of_topmost_atoms_μB": [{"V": 1.03, "Ni": 1.05}, {"V": 1.03, "Ni": 1.12}], "their_moment_within_spheres_in_the_crystal_μB": [{"V": 1.38, "Ni": 1.25}, {"V": 1.36, "Ni": 1.25}]}, "structure": {"cell": {"a": 11.195, "b": 6.789, "c": 7.993, "beta": 133.49}, "sites": [["Ni", "2a", 0, 0, 0], ["V", "4h", 0, 0.2805, 0.5], ["V", "4i", 0.2762, 0, 0.0391], ["S", "4i", 0.0136, 0, 0.318], ["S", "4i", 0.4415, 0, 0.6581], ["S", "8j", 0.2093, 0.2474, 0.1684]], "relaxed_in": "r²SCAN", "starting_structure": "a calculated one from the Materials Project", "slab": {"atoms": 78, "thickness_A": 17.4, "surface_cell": {"a": 6.79, "b": 11.19, "gamma": 90.0}}}, "ground_state": {"method": "r²SCAN", "program": "dft", "energy_above_hull_meV_per_atom": 22, "magnetic_order": "antiferromagnetic"}, "notes_on_the_results": {"notes": ["Once relaxed, the slab seems to have an electric field inside, which tilts its levels from one face to the other. So its levels are unreliable, and aren't given as values.", "The slab has no gap. That may be because its faces have states of their own or charge passes between them, but also because its d or f electrons have filled other orbitals than in the crystal, so all its values are doubtful.", "Another cut of this face gives 0.62 J/m², as the mean of its two sides.", "The remaining notes are on the crystal's structure and ground state.", "In its magnetic order, a distortion shifts atoms by up to 0.03 Å, which is averaged out in the structure that is given."]}, "run_times": {"this_property": ["The learned potential PET-OMat, first guess at the structure, which DFT may not use (26 atoms): 10 s on 4 vCPUs (AMD EPYC).", "The learned potential PET-OMat, screening and relaxations of candidate slabs, 4 runs: from 61 s (at most 96 atoms, 1 face) to 6.8 min (at most 200 atoms, 6 faces) on 16 vCPUs, summing to 15 min.", "r²SCAN single point, 10 runs (spin-polarised, cell with vacuum): from 4.2 min (156 atoms, 10 k-points) to 44 min (156 atoms, 27 k-points) on 32 vCPUs, summing to 2.6 h.", "r²SCAN single point, 25 runs (spin-polarised): from 31 s (52 atoms, 6 k-points, cell with vacuum) to 6.3 min (78 atoms, 40 k-points, cell with vacuum) on 16 vCPUs, summing to 73 min.", "r²SCAN single point, 3 runs (26 atoms, spin-polarised): from 4.1 min (9 k-points, cell with vacuum) to 45 min (567 k-points) on 16 vCPUs (AMD EPYC), summing to 55 min.", "r²SCAN relaxation in a fixed cell, 10 runs (spin-polarised, cell with vacuum): from 50 s (26 atoms, 16 k-points, 6 steps) to 11 min (104 atoms, 8 k-points, 8 steps) on 16 vCPUs, summing to 44 min.", "r²SCAN relaxation in a fixed cell, 5 runs (spin-polarised, cell with vacuum): from 7.0 min (104 atoms, 24 k-points, 6 steps) to 15 min (156 atoms, 12 k-points, 8 steps) on 32 vCPUs, summing to 50 min.", "HSE06 single point with band energies (26 atoms, 18 k-points, bands at 4 k-points, spin-polarised): 2.6 min on 16 vCPUs (AMD EPYC).", "PBEsol+U single point, 6 runs (26 atoms, 9 k-points, spin-polarised): 27 to 57 s each on 4 vCPUs (AMD EPYC), summing to 4.5 min.", "PBEsol+U search for the lowest filling of the orbitals (26 atoms, 9 k-points, spin-polarised, light settings): 9.1 min on 4 vCPUs (AMD EPYC).", "HSE06 single point with band energies (26 atoms, 18 k-points, bands at 4 k-points, spin-polarised): 18 min on 16 vCPUs (AMD EPYC).", "r²SCAN single point with band energies (26 atoms, 18 k-points, bands at 1 k-point, spin-polarised): 33 s on 4 vCPUs (AMD EPYC).", "r²SCAN single point with band energies (104 atoms, 40 k-points, bands at 14 k-points, spin-polarised, cell with vacuum): 13 min on 32 vCPUs (Intel Xeon).", "r²SCAN single point with band energies (26 atoms, 50 k-points, bands at 1 k-point, spin-polarised): 27 s on 16 vCPUs (AMD EPYC).", "HSE06 single point, with its SCF unconverged, 4 runs (104 atoms, 3 k-points, spin-polarised, cell with vacuum): 14 to 64 min each on 32 vCPUs, summing to 2.2 h.", "HSE06 single point, with its SCF unconverged, 3 runs (52 atoms, 6 k-points, spin-polarised, cell with vacuum): 10 to 12 min each on 16 vCPUs (AMD EPYC), summing to 33 min.", "r²SCAN relaxation in a fixed cell (26 atoms, 36 k-points, spin-polarised, cell with vacuum, 4 steps): 5.8 min on 16 vCPUs (AMD EPYC).", "r²SCAN relaxation in a fixed cell, 2 runs (52 atoms, spin-polarised, cell with vacuum, 8 steps): 53 min (8 k-points) and 89 min (36 k-points) on 32 vCPUs (AMD EPYC).", "r²SCAN relaxation in a fixed cell, with its SCF unconverged, 2 runs (52 atoms, spin-polarised, cell with vacuum): 12 min (8 k-points) and 25 min (36 k-points) on 16 vCPUs (AMD EPYC).", "HSE06 single point (26 atoms, 9 k-points, spin-polarised, cell with vacuum): 36 min on 16 vCPUs (AMD EPYC).", "HSE06 single point, unfinished, 3 runs (52 atoms, 6 k-points, spin-polarised, cell with vacuum): 5.0 h each on 16 vCPUs (AMD EPYC), summing to 15 h.", "Together these used 590 vCPU-hours.", "These runs were for 6 cuts of its faces together."]}}